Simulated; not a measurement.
{"subject": "A step of wet etching: the Si–Ge bond of Si(GeH₃)(OH)₂–GeH₃, attacked in water by H₂O₂, as an oxidant, with 3 further water molecules", "context": "The cluster is a free molecule that stands for one site of SiGe, with no lattice to hold it. The etchant is met in peroxide baths. Clusters and etchants are crossed systematically, so this needn't be a workable etch, and one step's rate isn't a film's etch rate.", "cluster_smiles": "O[Si:1](O)([GeH3])[GeH3:2]", "etchant_smiles": "[OH:3][OH:4]", "numbered_atoms": "1 is the centre, 2 leaves it, and 3 or an atom like it attacks, and parts from 4. Protons on N, O, S and halogens are free to move, so the names are of the starting forms.", "total_charge": 0, "method": {"search": "A learned potential (OrbMol-v2), with a correction for the solvent that we fitted to DFT, searched at random for the complexes, intermediates and saddles, with protons passing directly or by way of the other molecules. It kept only paths on which the named etchant breaks the named bond, though a water may bind the centre too, and which leave the cluster's other bonds whole. So an attack by another of the molecules, on another bond or on a capping group may be faster. Most of that search ran on a quicker network that we taught to copy the potential, which then refined the lowest. All structures are closed shells, so no path by way of radicals, or of the solid's own electrons and holes, was searched.", "structures_and_vibrations": "B3LYP-D4 in PySCF, in a C-PCM continuum of water with SMD's radii (but at least 2 Å for metals), then converged the lowest candidates, followed each saddle downhill to both its ends by relaxations in short steps, and gave the vibrations, by differences of its forces. Its basis is def2-SVP on H to F, and def2-TZVP on heavier atoms without the main groups' f functions, with diffuse functions on N, chalcogens and halogens. Every structure, vibration and energy here is from DFT or beyond. ", "energies": "Final energies are single points by PySCF, in the def2-TZVPD basis with density fitting, in SMD's continuum of water at 25 °C, with SMD18's radii for Br and I and at least 2 Å for each metal. Elements past Kr have def2's scalar-relativistic core potentials, and there is no other relativity, no spin–orbit coupling and no counterpoise correction. The second continuum is C-PCM, with 1.2 times the van der Waals radii (1.32 Å for H, and at least 2.4 Å for metals) and no surface tensions. The values in a vacuum are on the same structures. There most ions with two or more negative charges don't bind their last electrons, which only the basis holds in. CCSD(T) is a composite estimate of its basis limit in a vacuum, with ωB97M-V's solvation energy added: Hartree–Fock in quadruple zeta, MP2's correlation extrapolated from triple and quadruple zeta (both by PySCF), and Psi4's DLPNO-CCSD(T) less its local MP2 in triple zeta, with its normal cut-offs, but for a tight one on pairs and looser ones on triples. The bases are jun-cc-pV(n+d)Z for H, B to F and Al to Cl, cc-pwCVnZ for the d block, and aug-cc-pwCVnZ less its highest diffuse shell for the heavier p block, with core potentials from Cu on. The d block's outer cores and the heavier p block's d shells are correlated, and other cores are frozen. On 14 small reactions of ours, the local approximation was 0.014 eV (0.6% of their mean size) from canonical CCSD(T) on average, and at most 0.04 eV (3%), and bound every complex a little too weakly.", "charges_and_bond_orders": "Charges, Wiberg's bond orders (both in intrinsic atomic orbitals) and frontier levels are ωB97M-V's in SMD. Atoms are numbered by their lines in that point's own structure, and angles are in degrees.", "free_energies": "A free energy adds to each method's energy the zero-point and thermal terms of a rigid rotor and harmonic oscillator, with Grimme's free-rotor entropy for soft modes, at 1 mol/L. Each state is the lowest arrangement that was found for it, with no symmetry number or entropy of conformers, so values are for one bond. Changes of conformer and of hydrogen bonds, the moves of protons away from an intermediate's centre or within the reactants' and products' complexes, and a metal's uptake of water are all taken to be fast.", "barriers_and_rates": "The barrier is the largest rise in free energy along the path, from the separate reactants, their complex, or any intermediate that is reached before that rise's top. B3LYP-D4, with estimated thermal terms, judges which minima off the path are so reached. But where such a minimum seemed deep enough to raise the barrier, and its way in lay within about 30 kJ/mol of that top, ωB97M-V at 25 °C settles it for all methods. Every method's barrier is along the path that is lowest by ωB97M-V, which needn't be its own lowest. Rates are Eyring's, with no tunnelling or recrossing. The continuum is that of pure water at 25 °C at every temperature, which is a rough stand-in for a hot or concentrated bath, and its own entropy is counted in the energy. Bringing molecules together costs a gas's entropy here, so a barrier from the separate reactants probably grows too fast with temperature, by roughly 15 kJ/mol in 100 K, and these rates give no reliable activation energy."}, "known_errors": "These calculations missed their check against measurements, in every method. On 31 measured rates of molecules in water, ωB97M-V's barriers are 13 kJ/mol (17%) off on average, which is over a hundredfold in rate. It orders 49 of 53 clearly different pairs of molecules' rates rightly, but its differences are about as far off as the measured ones are large. Against 19 etch rates of Si, Ge and their compounds, each taken as one site's barrier, it's 27 kJ/mol (30%) off, and orders only 16 of 21 clear pairs rightly, so it doesn't predict selectivities. Its 22 activation energies are 30 kJ/mol (51%) too low on average. No molecule tested an oxidation, fluoride's attack on Si, or any bond of Si or Ge but Si–O, and nothing tested HfO₂, ZrO₂, a low-k film or any III–V compound but AlN. For bonds of Ge, ωB97M-V rightly makes SiGe slower than Si in TMAH, but with a barrier 40 kJ/mol (46%) too high. That of Ge in H₂O₂ is 57 (83%) too high, which wrongly makes it slower than Si there, though it really etches far faster. In our oxidations by peroxides, ωB97M-V is on average 14 kJ/mol (about 12% of the barrier) above CCSD(T) at 100 highest saddles whose O–O is over 1.7 Å, by up to 49, but on average level with it at 292 shorter ones. So a barrier with a long O–O is probably too high, and its choice between two mechanisms with unlike O–O lengths is unreliable. The products' complex is the lowest oxidised form that was found, which may lie further steps beyond the last saddle. In our own tests, three new searches in place of the one, with an earlier and less thorough way of following them up, moved 102 barriers by 4 kJ/mol (6%) on average, 13 of them by over 10, and by at most 26. Converging and vibrating the structures again in a triple-zeta basis on every atom moved 21 smaller cases' barriers by 1.2 kJ/mol (1.4%) on average, and by at most 4. The forces leave out the grid's response. Adding it, on a finer grid, moved 34 structures' free energies by 0.3 kJ/mol on average (0.4% of a typical barrier), and by at most 3.", "separate_reactants": {"about": "The zero of every level is the cluster alone at 1 mol/L, and the etchant together with its waters at 1 mol/L, each in the continuum.", "cluster": {"centre": "Si2", "centre's_charge": 1.14, "centre's_neighbours": [{"atoms": "Si2–Ge5", "group": "GeH₃, which leaves", "length_ang": 2.399, "bond_order": 0.91, "charge": 0.15}, {"atoms": "Si2–O1", "group": "OH", "length_ang": 1.664, "bond_order": 0.75, "charge": -0.91, "hydrogen_bonds_accepted": 0, "angle_from_the_leaving_atom": 110}, {"atoms": "Si2–O3", "group": "OH", "length_ang": 1.664, "bond_order": 0.75, "charge": -0.91, "hydrogen_bonds_accepted": 0, "angle_from_the_leaving_atom": 110}, {"atoms": "Si2–Ge4", "group": "GeH₃", "length_ang": 2.386, "bond_order": 0.94, "charge": 0.19, "angle_from_the_leaving_atom": 115}], "highest_filled_eV": -9.09, "lowest_empty_eV": 0.843}, "etchant_with_its_waters": {"molecules": "H₂O₂ + 3 H₂O", "highest_filled_eV": -10.452}}, "mechanism": "oxidation in several steps", "lowest_path_found": [{"point": "the reactants' complex", "molecules": "Ge₂SiH₈O₂ + H₂O₂ + 3 H₂O", "free_energy_at_25_C_kJ_per_mol": {"ωB97M-V": 21.1, "PBE0-D3(BJ)": 16.1, "r²SCAN-D4": 13.6, "LC-ωPBE-D3(BJ)": 22.7, "CCSD(T)": 25.1, "ωB97M-V in C-PCM": 18.2}, "energy_without_thermal_terms_by_ωB97M-V_kJ_per_mol": -42.6, "centre": "Si2", "centre's_charge": 1.1, "centre's_neighbours": [{"atoms": "Si2–Ge5", "group": "GeH₃, which leaves", "length_ang": 2.393, "bond_order": 0.93, "charge": 0.19}, {"atoms": "Si2–O1", "group": "OH", "length_ang": 1.672, "bond_order": 0.73, "charge": -0.89, "hydrogen_bonds_accepted": 1, "angle_from_the_leaving_atom": 111}, {"atoms": "Si2–O3", "group": "OH", "length_ang": 1.666, "bond_order": 0.76, "charge": -0.89, "hydrogen_bonds_accepted": 1, "angle_from_the_leaving_atom": 105}, {"atoms": "Si2–Ge4", "group": "GeH₃", "length_ang": 2.393, "bond_order": 0.93, "charge": 0.18, "angle_from_the_leaving_atom": 115}]}, {"point": "saddle 1", "what": "Between the two ends of its descents, Si2–O6 forms and H23 moves from O6 to O9.", "unstable_mode_per_cm": "374i", "that_mode_mostly_changes": ["O6–H23", "O9–H23"], "free_energy_at_25_C_kJ_per_mol": {"ωB97M-V": 69.5, "PBE0-D3(BJ)": 66.8, "r²SCAN-D4": 53.8, "LC-ωPBE-D3(BJ)": 71.6, "CCSD(T)": 79.9, "ωB97M-V in C-PCM": 67.5}, "energy_without_thermal_terms_by_ωB97M-V_kJ_per_mol": 15.6, "centre": "Si2", "centre's_charge": 1.16, "centre's_neighbours": [{"atoms": "Si2–Ge5", "group": "GeH₃, which leaves", "length_ang": 2.403, "bond_order": 0.89, "charge": 0.14}, {"atoms": "Si2–O1", "group": "OH", "length_ang": 1.742, "bond_order": 0.58, "charge": -0.95, "hydrogen_bonds_accepted": 0, "angle_from_the_leaving_atom": 97}, {"atoms": "Si2–O3", "group": "OH", "length_ang": 1.705, "bond_order": 0.67, "charge": -0.86, "hydrogen_bonds_accepted": 1, "angle_from_the_leaving_atom": 117}, {"atoms": "Si2–Ge4", "group": "GeH₃", "length_ang": 2.412, "bond_order": 0.88, "charge": 0.13, "angle_from_the_leaving_atom": 120}, {"atoms": "Si2–O6", "group": "O(O)", "length_ang": 1.999, "bond_order": 0.36, "charge": -0.46, "hydrogen_bonds_accepted": 1, "angle_from_the_leaving_atom": 88}], "other_changing_bonds": [{"atoms": "O6–H23", "length_ang": 1.274, "bond_order": 0.36}, {"atoms": "O9–H23", "length_ang": 1.152, "bond_order": 0.48}]}, {"point": "intermediate 1", "what": "an adduct", "molecules": "Ge₂SiH₉O₄⁻ + H₃O⁺ + 2 H₂O", "free_energy_at_25_C_kJ_per_mol": {"ωB97M-V": 68.4, "PBE0-D3(BJ)": 63.4, "r²SCAN-D4": 51.0, "LC-ωPBE-D3(BJ)": 72.9, "CCSD(T)": 77.1, "ωB97M-V in C-PCM": 73.0}, "energy_without_thermal_terms_by_ωB97M-V_kJ_per_mol": 9.9, "centre": "Si2", "centre's_charge": 1.19, "centre's_neighbours": [{"atoms": "Si2–Ge5", "group": "GeH₃, which leaves", "length_ang": 2.431, "bond_order": 0.85, "charge": 0.14}, {"atoms": "Si2–O1", "group": "OH", "length_ang": 1.704, "bond_order": 0.67, "charge": -0.86, "hydrogen_bonds_accepted": 1, "angle_from_the_leaving_atom": 124}, {"atoms": "Si2–O3", "group": "OH", "length_ang": 1.825, "bond_order": 0.48, "charge": -0.84, "hydrogen_bonds_accepted": 1, "angle_from_the_leaving_atom": 90}, {"atoms": "Si2–Ge4", "group": "GeH₃", "length_ang": 2.409, "bond_order": 0.87, "charge": 0.1, "angle_from_the_leaving_atom": 121}, {"atoms": "Si2–O7", "group": "O(O)", "length_ang": 1.813, "bond_order": 0.53, "charge": -0.57, "hydrogen_bonds_accepted": 0, "angle_from_the_leaving_atom": 82}]}, {"point": "saddle 2", "what": "Between the two ends of its descents, Ge5–O6 forms, Si2–Ge5 breaks, O6–O7 breaks, H21 moves from O10 to O8 and H22 moves from O8 to O7.", "unstable_mode_per_cm": "444i", "that_mode_mostly_changes": ["O6–O7", "Ge5–O6"], "free_energy_at_25_C_kJ_per_mol": {"ωB97M-V": 99.2, "PBE0-D3(BJ)": 82.2, "r²SCAN-D4": 46.0, "LC-ωPBE-D3(BJ)": 121.7, "CCSD(T)": 97.4, "ωB97M-V in C-PCM": 99.9}, "energy_without_thermal_terms_by_ωB97M-V_kJ_per_mol": 35.3, "centre": "Si2", "centre's_charge": 1.32, "centre's_neighbours": [{"atoms": "Si2–Ge5", "group": "GeH₃, which leaves", "length_ang": 2.509, "bond_order": 0.67, "charge": 0.12}, {"atoms": "Si2–O1", "group": "OH", "length_ang": 1.682, "bond_order": 0.71, "charge": -0.92, "hydrogen_bonds_accepted": 0, "angle_from_the_leaving_atom": 134}, {"atoms": "Si2–O3", "group": "OH", "length_ang": 1.709, "bond_order": 0.63, "charge": -0.85, "hydrogen_bonds_accepted": 1, "angle_from_the_leaving_atom": 114}, {"atoms": "Si2–Ge4", "group": "GeH₃", "length_ang": 2.479, "bond_order": 0.76, "charge": 0.05, "angle_from_the_leaving_atom": 90}, {"atoms": "Si2–O6", "group": "O(O)", "length_ang": 1.749, "bond_order": 0.56, "charge": -0.56, "hydrogen_bonds_accepted": 1, "angle_from_the_leaving_atom": 74}], "other_changing_bonds": [{"atoms": "Ge5–O6", "length_ang": 2.627, "bond_order": 0.15}, {"atoms": "O6–O7", "length_ang": 1.628, "bond_order": 0.8}, {"atoms": "O8–H21", "length_ang": 1.538, "bond_order": 0.19}, {"atoms": "O10–H21", "length_ang": 1.03, "bond_order": 0.64}]}, {"point": "the products' complex", "molecules": "Ge₂SiH₈O₃ + 4 H₂O", "free_energy_at_25_C_kJ_per_mol": {"ωB97M-V": -455.1, "PBE0-D3(BJ)": -438.6, "r²SCAN-D4": -450.9, "LC-ωPBE-D3(BJ)": -448.5, "CCSD(T)": -456.5, "ωB97M-V in C-PCM": -453.1}, "energy_without_thermal_terms_by_ωB97M-V_kJ_per_mol": -518.5, "centre": "Si2", "centre's_charge": 1.55, "centre's_neighbours": [{"atoms": "Si2–Ge5", "group": "GeH₃(O), which leaves", "length_ang": 3.164, "bond_order": 0, "charge": 0.82}, {"atoms": "Si2–O1", "group": "OH", "length_ang": 1.641, "bond_order": 0.78, "charge": -0.93, "hydrogen_bonds_accepted": 0}, {"atoms": "Si2–O3", "group": "OH", "length_ang": 1.641, "bond_order": 0.78, "charge": -0.94, "hydrogen_bonds_accepted": 0}, {"atoms": "Si2–Ge4", "group": "GeH₃", "length_ang": 2.378, "bond_order": 0.9, "charge": 0.14}, {"atoms": "Si2–O7", "group": "O(Ge)", "length_ang": 1.65, "bond_order": 0.72, "charge": -0.97, "hydrogen_bonds_accepted": 1}], "imaginary_modes_counted_as_real_per_cm": ["9i"]}], "barrier": {"at_25_C_kJ_per_mol": {"ωB97M-V": 99.2, "PBE0-D3(BJ)": 82.2, "r²SCAN-D4": 53.8, "LC-ωPBE-D3(BJ)": 121.7, "CCSD(T)": 97.4, "ωB97M-V in C-PCM": 99.9}, "range_over_the_methods_kJ_per_mol": 67.9, "that_range_as_percent_of_ωB97M-V's_barrier": 68, "by_ωB97M-V_it_runs": "from the separate reactants to saddle 2", "its_parts_by_ωB97M-V_kJ_per_mol": {"energy_in_a_vacuum": -19.8, "the_continuum": 55.1, "zero_point_energy": 4.5, "thermal_enthalpy": -4.6, "minus_T_times_entropy": 64.1}, "the_same_rise_by_the_structures'_B3LYP-D4_kJ_per_mol": 84.0}, "rates": [{"celsius": 25, "barrier_by_ωB97M-V_kJ_per_mol": 99.2, "log10_of_the_rate_per_second_with_1_mol_per_L_of_etchant": {"ωB97M-V": -4.6, "PBE0-D3(BJ)": -1.6, "r²SCAN-D4": 3.4, "LC-ωPBE-D3(BJ)": -8.5, "CCSD(T)": -4.3, "ωB97M-V in C-PCM": -4.7}, "log10_of_the_dilute_rate_constant_from_the_separate_reactants_by_ωB97M-V_L_per_mol_s": -4.6}, {"celsius": 80, "barrier_by_ωB97M-V_kJ_per_mol": 111.2, "log10_of_the_rate_per_second_with_1_mol_per_L_of_etchant": {"ωB97M-V": -3.6, "PBE0-D3(BJ)": -1.1, "r²SCAN-D4": 3.3, "LC-ωPBE-D3(BJ)": -6.9, "CCSD(T)": -3.3, "ωB97M-V in C-PCM": -3.7}}], "net_reaction": {"about": "That bond's reaction with the neutral reagent, between separate molecules in the continuum with no explicit water, each at 1 mol/L but for water, which is pure. The path's own products may differ from these, as by taking up water. Against eight measured equilibria, ωB97M-V's net reactions are 28 kJ/mol (109%) too favourable for the four in which HF replaces a borate's OH, and 6 (47%) off on average for the rest.", "smiles": "OO + O[Si](O)([GeH3])[GeH3] >> O + O[Si](O)([GeH3])[O][GeH3]", "free_energy_at_25_C_kJ_per_mol": {"ωB97M-V": -470.1, "PBE0-D3(BJ)": -449.2, "r²SCAN-D4": -461.9, "LC-ωPBE-D3(BJ)": -463.4, "CCSD(T)": -476.9, "ωB97M-V in C-PCM": -467.3}, "energy_without_thermal_terms_by_ωB97M-V_kJ_per_mol": -485.3}, "other_saddles_or_held_points": {"about": "These are the structures' own B3LYP-D4 energies, with no thermal terms, above the reactants' complex. None is on the paths above.", "list": [{"between": ["the products' complex", "an adduct"], "is_a_saddle": true, "energy_kJ_per_mol": 63.9, "changing_bonds_ang": ["Si–Ge 2.53", "Ge–O 2.60", "O–O 1.65"]}, {"between": ["intermediate 1", "a side reaction's product"], "is_a_saddle": true, "energy_kJ_per_mol": 64.6, "changing_bonds_ang": ["Si–O 1.86", "O–H 1.30", "O–H 1.14"]}]}, "starts_in_the_search": 8694, "series": ["Si–GeH₃, with OH or GeH₃ on the centre, in which what changes is the number of GeH₃ groups on the centre", "Si(GeH₃)–GeH₃, with H or OH on the centre, in which what changes is the number of OH groups on the centre", "Si(GeH₃)–GeH₃, with OH or F on the centre, in which what changes is the number of F groups on the centre", "M(OH)₂ with two M′H₃ groups, one of which leaves, in which what changes is the elements M and M′", "Si(GeH₃)(OH)₂–GeH₃ with each etchant"], "structures_ang": {"the separate cluster": ["O -1.335 -1.035 1.150", "Si -0.541 0.064 0.185", "O -1.574 1.255 -0.349", "Ge 1.015 1.164 1.622", "Ge 0.428 -1.064 -1.697", "H -1.884 -1.717 0.731", "H -2.167 1.060 -1.092", "H 0.290 1.842 2.804", "H 2.030 0.153 2.190", "H 1.793 2.245 0.845", "H 1.190 -0.071 -2.600", "H 1.421 -2.152 -1.238", "H -0.665 -1.744 -2.552"], "the reactants' complex": ["O -0.279 0.157 1.365", "Si -0.850 -1.033 0.338", "O -0.747 -0.445 -1.217", "Ge 0.583 -2.919 0.682", "Ge -3.179 -1.438 0.709", "O -1.638 2.185 -1.130", "O -1.149 2.527 0.184", "O 2.300 0.909 0.558", "O 1.797 -0.100 -1.960", "O 1.341 3.357 -0.265", "H -0.641 1.051 1.151", "H 0.180 -0.344 -1.581", "H 0.193 -4.068 -0.270", "H 2.057 -2.547 0.419", "H 0.464 -3.435 2.131", "H -3.706 -2.535 -0.238", "H -3.426 -1.898 2.160", "H -3.999 -0.153 0.464", "H -1.341 1.246 -1.244", "H -0.238 2.901 -0.010", "H 1.497 0.588 1.026", "H 2.246 -0.943 -2.128", "H 3.049 0.738 1.149", "H 2.146 0.211 -1.092", "H 1.531 3.454 -1.211", "H 1.812 2.533 0.009"], "saddle 1": ["O 0.538 -0.766 3.016", "Si 0.727 -0.251 1.362", "O -0.257 -1.524 0.798", "Ge -0.208 1.949 1.692", "Ge 3.108 -0.544 1.225", "O 0.742 0.271 -0.567", "O 1.153 -0.824 -1.428", "O -1.149 0.297 -4.185", "O -1.336 0.940 -1.624", "O -2.704 -0.835 -0.261", "H 1.050 -0.259 3.663", "H -0.398 -2.216 1.463", "H 0.018 2.986 0.567", "H 0.377 2.561 2.989", "H -1.739 1.853 1.911", "H 3.784 -0.076 2.540", "H 3.496 -2.038 1.070", "H 3.808 0.218 0.075", "H -3.252 -0.455 0.443", "H 0.614 -1.561 -1.072", "H -0.888 -0.632 -4.300", "H -1.985 0.381 -4.670", "H -0.334 0.661 -1.127", "H -1.991 0.319 -1.177", "H -1.879 -1.141 0.189", "H -1.295 0.684 -2.593"], "intermediate 1": ["O -1.677 0.790 0.257", "Si -0.628 0.470 -1.048", "O -0.570 -1.254 -0.454", "Ge 1.702 0.864 -0.582", "Ge -1.353 -0.299 -3.237", "O -0.719 3.224 -0.885", "O -0.922 2.092 -1.804", "O -1.212 0.142 2.845", "O 2.579 -1.760 2.174", "O -0.016 -1.917 1.861", "H -1.960 1.716 0.273", "H -0.139 -1.862 -1.073", "H 2.262 2.204 -1.129", "H 2.020 0.868 0.938", "H 2.601 -0.249 -1.181", "H -2.893 -0.484 -3.275", "H -1.000 0.608 -4.440", "H -0.759 -1.696 -3.562", "H 0.191 3.502 -1.097", "H -2.056 -0.043 3.286", "H -1.449 0.431 1.924", "H -0.457 -1.170 2.393", "H 2.859 -1.801 3.103", "H 2.841 -0.874 1.872", "H 0.983 -1.854 2.005", "H -0.227 -1.650 0.835"], "saddle 2": ["O -1.496 -0.847 1.875", "Si -0.719 0.304 0.926", "O 0.980 0.136 0.987", "Ge -0.968 1.984 2.731", "Ge -1.511 1.994 -0.751", "O -0.919 -0.560 -0.582", "O -0.686 -2.167 -0.466", "O 1.844 -3.057 -0.871", "O 0.740 -0.123 -2.736", "O 2.496 -0.594 -0.937", "H -1.575 -1.703 1.414", "H 1.429 0.480 1.774", "H -0.213 1.610 4.042", "H -2.447 2.184 3.162", "H -0.462 3.409 2.373", "H -2.779 2.650 -0.142", "H -1.857 1.666 -2.225", "H -0.428 3.106 -0.789", "H 0.032 -0.236 -2.055", "H -1.366 -2.451 -1.102", "H 2.383 -1.617 -0.893", "H 0.889 -2.821 -0.725", "H 2.115 -3.552 -0.082", "H 0.648 0.789 -3.053", "H 1.949 -0.257 -0.134", "H 1.920 -0.326 -1.743"], "the products' complex": ["O 1.815 0.409 -0.511", "Si 0.342 0.570 -1.217", "O -0.321 2.046 -0.944", "Ge 0.583 0.347 -3.572", "Ge -2.451 -0.614 -0.316", "O -0.325 0.469 2.930", "O -0.640 -0.610 -0.611", "O 1.815 -0.909 1.864", "O 0.480 -2.850 0.539", "O -0.487 2.844 1.607", "H 1.886 -0.026 0.377", "H -0.380 2.374 -0.002", "H -0.773 0.525 -4.288", "H 1.558 1.391 -4.157", "H 1.122 -1.052 -3.940", "H -3.104 -0.005 -1.565", "H -2.782 -2.097 -0.122", "H -2.691 0.225 0.946", "H 0.449 -0.042 2.596", "H 1.450 -1.754 1.495", "H 2.615 -1.142 2.359", "H -1.100 -0.026 2.622", "H 0.998 -3.348 -0.111", "H 0.065 -2.114 0.029", "H -0.399 2.002 2.125", "H 0.274 3.385 1.868"]}, "run_times": ["search by a learned potential (OrbMol-v2) plus a model of solvation (26 atoms): 747 s on 32 vCPUs (AMD EPYC).", "convergence of saddles, with the descents to their ends, by B3LYP-D4 in C-PCM water, in PySCF, 5 runs (26 atoms): 540 to 1,685 s each on 8 vCPUs (AMD EPYC, Intel Xeon).", "relaxation of the lowest candidates by B3LYP-D4 in C-PCM water, in PySCF, 3 runs (26 atoms): 312 to 994 s each on 8 vCPUs (AMD EPYC).", "vibrations by B3LYP-D4 in C-PCM water, in PySCF, 7 runs (13 to 26 atoms): 135 to 1,325 s each on 16 vCPUs (AMD EPYC, Intel Xeon).", "search by a learned potential (OrbMol-v2) plus a model of solvation, 3 runs (13 to 14 atoms): 92 to 121 s each on 16 vCPUs (AMD EPYC, Intel Xeon).", "relaxation of the lowest candidates by B3LYP-D4 in C-PCM water, in PySCF, 5 runs (3 to 14 atoms): 17 to 197 s each on 4 vCPUs (AMD EPYC).", "vibrations by B3LYP-D4 in C-PCM water, in PySCF, 3 runs (3 to 13 atoms): 7 to 184 s each on 4 vCPUs (AMD EPYC, Intel Xeon).", "search by a learned potential (OrbMol-v2) plus a model of solvation, 2 runs (3 to 4 atoms): 10 to 60 s each on 4 vCPUs (AMD EPYC).", "def2-TZVPD single points in PySCF, in four functionals in SMD water, and in ωB97M-V also in C-PCM and a vacuum, 10 runs (3 to 26 atoms): 18 to 1,394 s each on 4 vCPUs (AMD EPYC, Intel Xeon)."]}